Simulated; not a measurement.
{"formula": "Pt2ZnIn", "space_group": "I4/mmm", "property": "Bader charges", "method": {"name": "r²SCAN, with Bader's analysis of the density", "program": "our DFT code", "known_error": "In our tests on over 100 crystals, our DFT code's and VASP's mean charges of an element differed by 0.01 e in the median, and by about 0.3 e at most, in perchlorates, where our DFT code's match a calculation with all the electrons."}, "notes": ["A Bader charge is not an oxidation state: in a salt it's usually smaller, and in an alloy it also counts how the atoms share the space.", "Our own script averages the atoms' charges, and gives any maximum of the density on a bond between two like atoms of a non-metal or metalloid to those atoms.", "Electrons between the atoms, as in an electride, count as an atom's unless the density has a maximum there.", "The values leave out spin–orbit coupling."], "values": {"mean_charges_e": {"Pt": -0.77, "Zn": 0.61, "In": 0.93}, "mean_basin_volumes_Å3": {"Pt": 19.3, "Zn": 11.1, "In": 13.8}}, "structure": {"cell": {"a": 4.102, "c": 7.548}, "sites": [["Pt", "4d", 0, 0.5, 0.25], ["Zn", "2a", 0, 0, 0], ["In", "2b", 0, 0, 0.5]], "relaxed_in": "r²SCAN", "starting_structure": "a calculated one from the Alexandria database"}, "ground_state": {"method": "r²SCAN", "program": "our DFT code", "energy_above_hull_meV_per_atom": 85, "magnetic_order": "none"}, "run_times": {"this_property": ["Our DFT code, r²SCAN single point with Bader charges (4 atoms, 3,456 k-points): 35 s on 4 vCPUs (Intel Xeon)."]}}